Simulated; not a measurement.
{"formula": "Mg5ZnGa6", "space_group": "Immm", "property": "Bader charges", "method": {"name": "r²SCAN, with Bader's analysis of the density", "program": "our DFT code", "known_error": "In our tests on over 100 crystals, our DFT code's and VASP's mean charges of an element differed by 0.01 e in the median, and by about 0.3 e at most, in perchlorates, where our DFT code's match a calculation with all the electrons."}, "notes": ["Sites are numbered by element in the order of the structure's list, and are given only where an element's atoms differ by 0.05 e or more.", "A Bader charge is not an oxidation state: in a salt it's usually smaller, and in an alloy it also counts how the atoms share the space.", "Our own script averages the atoms' charges, and gives any maximum of the density on a bond between two like atoms of a non-metal or metalloid to those atoms.", "Electrons between the atoms, as in an electride, count as an atom's unless the density has a maximum there."], "structure": {"cell": {"a": 4.196, "b": 8.131, "c": 12.641}, "sites": [["Mg", "2a", 0, 0, 0], ["Mg", "4i", 0, 0, 0.3439], ["Mg", "4j", 0.5, 0, 0.1696], ["Zn", "2d", 0.5, 0, 0.5], ["Ga", "4h", 0, 0.2522, 0.5], ["Ga", "8l", 0, 0.2498, 0.1659]], "relaxed_in": "r²SCAN", "starting_structure": "a calculated one from the Alexandria database"}, "values": {"mean_charges_e": {"Mg": 1.53, "Zn": -0.34, "Ga": -1.22}, "charges_of_unlike_sites_e": {"Ga1": -1.1, "Ga2": -1.28}, "mean_basin_volumes_Å3": {"Mg": 6.5, "Zn": 19.1, "Ga": 27.3}}, "ground_state": {"method": "r²SCAN", "program": "our DFT code", "energy_above_hull_meV_per_atom": 70, "magnetic_order": "none"}, "run_times": {"this_property": ["Our DFT code, r²SCAN single point with Bader charges (12 atoms, 384 k-points): 21 s on 4 vCPUs (AMD EPYC)."]}}